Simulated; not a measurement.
{"material": "amorphous Ge₁₈Te₇₂Se₁₀", "nominal_atomic_percent": {"Ge": 18.0, "Se": 10.0, "Te": 72.0}, "how_its_cells_were_made": "A learned potential (a NEP) cooled 6 melts of about 100 atoms (starting temperature 1200 K) at 0.7 K/ps, under 0.3 GPa, and another, PET-MAD, annealed them. VASP, in r²SCAN+rVV10 without spin, then relaxed each glass's atoms and volume at 0 K. The melts were cooled under a load, which was chosen to bring six trial glasses near their measured densities. So fast a quench leaves more disorder than a real glass has, and the composition may really crystallise or unmix.", "cell": "Number 2 of 5. One cell's values scatter about the glass's.", "atoms_in_the_cell": {"Ge": 18, "Se": 10, "Te": 72}, "structure": {"method": "A learned potential's quench, last relaxed in r²SCAN+rVV10 by our DFT code.", "cubic_cell_side_angstrom": 15.226, "positions_angstrom": {"Ge": [[1.84, 3.25, 6.44], [8.85, 14.1, 2.26], [3.04, 4.38, 13.9], [8.6, 11.54, 6.72], [3.41, 3.42, 3.03], [11.57, 8.91, 1.73], [2.65, 1.01, 12.83], [10.46, 4.36, 7.68], [2.53, 7.79, 11.76], [14.27, 1.27, 14.27], [2.86, 8.8, 0.31], [6.55, 1.58, 1.79], [2.95, 10.03, 4.0], [11.41, 5.27, 1.49], [11.21, 13.71, 7.39], [15.04, 4.16, 3.43], [4.32, 10.87, 7.23], [14.03, 5.22, 6.71]], "Se": [[8.42, 13.89, 7.25], [0.58, 4.39, 8.1], [11.4, 12.29, 9.37], [14.88, 6.18, 4.7], [2.99, 9.16, 6.22], [12.99, 7.0, 1.73], [1.54, 4.3, 1.76], [4.46, 2.47, 13.06], [3.11, 1.43, 7.1], [0.33, 2.31, 4.82]], "Te": [[3.25, 13.84, 12.07], [0.64, 4.33, 12.35], [14.66, 9.16, 6.31], [9.5, 6.42, 6.37], [8.59, 2.61, 8.23], [4.84, 4.58, 9.15], [8.05, 3.92, 11.49], [1.05, 7.9, 13.93], [12.76, 3.2, 2.34], [5.5, 10.37, 3.42], [13.62, 0.26, 11.85], [7.13, 0.98, 4.29], [13.57, 12.97, 6.21], [9.63, 2.16, 4.28], [5.69, 7.72, 2.78], [13.65, 15.06, 2.93], [12.72, 9.64, 11.64], [12.36, 3.29, 6.19], [12.95, 7.24, 7.97], [5.91, 14.17, 8.11], [11.14, 14.34, 12.76], [10.53, 10.26, 8.13], [2.92, 11.16, 9.48], [3.59, 4.82, 5.25], [12.49, 15.13, 0.41], [2.87, 14.98, 9.43], [15.2, 12.89, 12.77], [0.59, 13.46, 8.39], [5.5, 3.99, 1.56], [12.05, 0.55, 8.88], [9.45, 14.93, 10.62], [4.4, 13.2, 6.01], [9.23, 11.57, 4.18], [6.38, 12.48, 11.64], [15.18, 10.1, 10.35], [7.28, 1.24, 11.57], [13.21, 10.74, 2.51], [4.61, 15.16, 1.22], [9.37, 8.75, 3.19], [12.0, 7.09, 13.16], [6.22, 3.4, 6.89], [1.72, 8.27, 2.57], [1.28, 1.97, 10.79], [10.46, 8.9, 14.54], [11.56, 5.31, 9.79], [8.16, 7.12, 9.77], [5.23, 7.68, 0.04], [8.67, 1.08, 0.43], [7.77, 8.44, 12.18], [7.79, 4.95, 4.81], [6.73, 10.21, 7.99], [7.37, 12.11, 0.6], [1.67, 12.31, 3.98], [4.23, 9.79, 11.46], [1.11, 12.27, 1.23], [8.08, 4.84, 14.13], [14.54, 0.5, 7.5], [13.22, 11.41, 13.78], [5.71, 7.09, 8.44], [8.71, 10.95, 11.66], [11.15, 14.92, 4.17], [3.32, 11.39, 15.18], [3.46, 0.81, 3.57], [1.44, 0.86, 15.12], [10.9, 4.47, 14.17], [8.99, 5.98, 2.13], [10.13, 12.2, 0.76], [0.71, 7.5, 9.9], [12.42, 10.42, 5.31], [4.32, 5.92, 12.05], [14.12, 3.91, 14.57], [7.12, 14.11, 13.86]]}}, "density": {"method": "The volume that VASP's r²SCAN+rVV10 gave after the learned potential's quench.", "known_error": "It was about 4% under the measured density in 32 chalcogenide glasses and films.", "g_per_cm3": 5.31}, "thermal_conductivity": {"method": "Calculated by the harmonic theory of Allen and Feldman, in r²SCAN+rVV10 without spin, by our plane-wave PAW DFT code. That relaxed the cell's atoms again at its volume, to 0.003 eV/Å, and found its force constants by perturbation theory, at 300 eV and Γ. They were interpolated to 4×4×4 wavevectors. The long-ranged forces of the Born charges are left out in this cell, and the levels there are smeared by 0.05 eV. A mode's diffusivity sums its couplings to the others by the heat flux, and we gave that sum's delta function a Gaussian's standard deviation of 0.27 meV, which is four spacings of the lower half of the modes. The modes have Bose–Einstein statistics, and the structure is frozen at every temperature. Anharmonicity, the long free paths of sound waves, any electrons' heat and a film's interfaces are left out.", "known_error": "It usually reads low, and it failed its check on changes. For about 35 chalcogenide glasses and films at room temperature, it gave a median of about 0.75 of the measured value, and 0.6 to 1.15 for eight in ten. Most bulk selenides read about 0.7, as did Ge₂Sb₂Te₅, the best-measured film, while one laboratory's films and two Te-rich glasses mostly read high. It followed the changes among bulk Ge–Ga–Se glasses, but among like tellurides it did worse than assuming none. Other temperatures are unchecked, and many such glasses soften or crystallise below 600 K.", "at_300_k_w_per_m_k": 0.118, "along_x_y_and_z_at_300_k_w_per_m_k": [0.117, 0.11, 0.127], "by_temperature_w_per_m_k": {"100 K": 0.112, "150 K": 0.116, "200 K": 0.117, "250 K": 0.118, "300 K": 0.118, "400 K": 0.118, "500 K": 0.119, "600 K": 0.119}, "notes_on_the_results": {"cautions": ["Its response to a field was very uneven, or off by over 10% by the program's estimate, so it was run again without the field."]}}, "notes_on_the_results": {"remarks": ["One melt gave no relaxation. The relaxation stalled."]}, "run_times": ["r²SCAN+rVV10 relaxation, perturbation theory with a field and Allen–Feldman sums in our DFT code (100 atoms): 3,181 s on 16 vCPUs (AMD EPYC).", "r²SCAN+rVV10 relaxation, perturbation theory and Allen–Feldman sums in our DFT code (100 atoms): 3,353 s on 16 vCPUs (AMD EPYC)."]}